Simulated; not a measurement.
{"material": "amorphous SiO₂/largely crystalline HfO₂ with an oxide layer of 75% Mo and 25% Sc", "family": "dipole layers between amorphous silica and largely crystalline hafnia", "design": {"dopant": "Sc", "codopant": "Mo", "share": 75}, "added_cations_1e14_per_cm2": {"Mo": 5.44, "Sc": 1.81}, "method": "Learned potentials made this structure. NEP89 quenched the two films, and PET-MAD relaxed them, and then, with every mass set to 25 u, melted the middle of the stack at 5000 K, held it at 3200 K for 4.5 ps, cooled it to 1400 K in 9 ps and then to 100 K, and relaxed it. r²SCAN at 500 eV (PAW, Γ point, dipole correction) then relaxed it for up to 12 steps, towards 0.12 eV/Å. Atoms tagged 0 stayed where the potentials put them, and those tagged 2 moved as one body. The undoped stacks' and crystalline oxides' values were calculated beforehand in the DFT code, with the same PAW files. A threshold shift is the vacuum step of a blank, which is the same stack with a layer of HfO₂, less this stack's.", "check_against_measurements": "This method missed its check: for six elements, differences between mean shifts were 0.32 V off, where 0.25 was allowed and predicting no change gives 0.44. That supports a large change's direction, and not its size. The other quantities are unchecked. No measured shift was compared for Mo. Measured with Sc alone, in other stacks: −0.05 V for a whole film of its oxide, with fixed charge taken out (Adachi et al., ECS Transactions 11(4), 157, 2007).", "limits": "There is no silicon channel, gate metal or fixed charge, and the layer was put at the interface by hand. The potentials have no explicit long-range electrostatics. PET-MAD's energies favour large dipoles more than r²SCAN's do, so it probably exaggerates differences between layers. The slab's free faces can set its gap. The melt's height is fixed by an assumed volume for each oxide, which the added thickness mostly repeats.", "note": "This is one small glass. Its step scatters from glass to glass by 0.6 to 1.2 V, depending on the layer, so only the mean of many is a prediction. A state's shares are as the DFT code divides it among the atoms, and another division would give other shares.", "zero_of_the_shifts": "The blank only adds HfO₂ to HfO₂, which should shift nothing, yet its vacuum step lies 0.26 ± 0.05 V from that of the stack with no layer, for an unknown cause. So the zero of these shifts is unsure by about that much, and those from the blank were mostly more negative than the measured ones. This layer's mean shift is negative from the blank and positive from the stack with no layer, so the calculation doesn't show which way it moves a threshold.", "threshold_shift_of_all_cells_V": {"mean": -0.142, "standard_error": 0.07, "cells": 127, "mean_from_the_stack_with_no_layer": 0.121}, "r2SCAN": {"vacuum_step_hafnia_less_silica_eV": -0.959, "slab_gap_eV": 1.75, "highest_filled_state_shares": {"Si": 0.0, "O": 0.94, "Hf": 0.06, "Sc": 0.0, "Mo": 0.0}, "lowest_empty_state_shares": {"Si": 0.01, "O": 0.36, "Hf": 0.01, "Sc": 0.01, "Mo": 0.61}, "threshold_shift_V": -0.642, "largest_force_left_eV_per_angstrom": 0.046, "dopants": {"Mo": {"effective_coordination_number": 4.07, "oxygen_bond_angstrom": 1.796, "share_of_its_oxygens_on_Si": 0.08, "share_of_its_oxygens_on_Hf": 0.52}, "Sc": {"effective_coordination_number": 5.43, "oxygen_bond_angstrom": 2.119, "share_of_its_oxygens_on_Si": 0.0, "share_of_its_oxygens_on_Hf": 0.73}}, "Si_O_Si_bridges": 47, "oxygens_on_one_Si": 2, "O_O_bonds": 0}, "structure_from_the_learned_potentials": {"cell_angstrom": [10.5, 10.5, 30.0], "elements": "Si Si Si Si O Si O O O O O O O O Si O Si O O O O Si Si O Si O Si Si O Si O Si O O Si O O Si Si O Si O O O Si O Si O O O O O O O O Si O O O Si O O O O O O Si O O O Si O O O O Hf Hf Hf O O Hf O Hf O Hf O O Hf O O Hf Hf O O Hf Hf O O Hf Hf O O O O Hf O O Hf O Hf O O Hf O O O O O O O Hf O O O O Hf Hf O O O O O Hf Hf O O O O O O O O Hf Hf O O Sc O O O O Mo O O Mo O O O O Mo O O Mo O O Mo O O Sc O O O Mo", "tags": "10110101010010101001100110010000001010010001110011011111001011010101111012222222211112211112212111111122111221212121221211121121221112221212222211111111111111111111111111111", "positions_angstrom": [[4.246, 9.24, 9.092], [0.029, 0.477, 6.092], [4.347, 1.171, 10.798], [1.429, 1.047, 9.763], [0.359, 4.674, 5.453], [9.351, 2.487, 10.881], [9.82, 3.483, 7.475], [8.642, 1.196, 11.586], [0.684, 6.24, 7.663], [6.847, 9.726, 11.986], [0.181, 1.954, 5.441], [3.672, 9.9, 7.744], [10.276, 7.582, 9.884], [10.15, 7.222, 5.464], [4.531, 3.866, 9.391], [7.643, 7.976, 5.542], [10.302, 6.191, 9.018], [6.54, 6.491, 7.34], [8.519, 3.264, 5.172], [4.955, 10.469, 9.875], [4.175, 8.881, 12.111], [5.299, 6.483, 8.352], [2.772, 0.63, 7.143], [4.219, 4.593, 12.616], [8.285, 10.113, 11.289], [7.267, 3.893, 7.394], [9.726, 9.904, 8.613], [2.999, 4.976, 11.586], [4.418, 3.445, 7.844], [9.18, 8.419, 5.969], [9.658, 9.838, 5.293], [4.358, 3.107, 6.273], [4.987, 6.878, 5.261], [2.139, 1.494, 8.371], [0.134, 4.963, 11.664], [1.559, 10.446, 6.301], [5.376, 1.9, 16.493], [0.732, 6.16, 6.033], [6.57, 6.749, 5.752], [5.266, 7.99, 8.964], [3.713, 6.039, 5.924], [9.44, 8.628, 7.588], [3.912, 6.239, 7.528], [4.997, 2.556, 10.243], [5.358, 9.858, 12.673], [3.228, 6.569, 11.424], [8.556, 4.02, 8.349], [9.779, 0.637, 7.537], [4.866, 0.875, 12.312], [10.112, 6.418, 12.198], [2.232, 6.563, 5.531], [0.32, 2.072, 10.315], [5.436, 5.246, 9.42], [9.358, 9.044, 11.903], [8.432, 3.091, 9.673], [10.407, 7.881, 11.509], [7.074, 5.351, 5.101], [8.817, 5.601, 8.672], [9.609, 3.731, 11.917], [9.993, 3.36, 5.864], [0.428, 5.114, 10.064], [2.705, 1.042, 10.791], [3.708, 4.437, 5.576], [0.614, 10.14, 9.477], [3.584, 1.677, 6.184], [1.41, 8.378, 11.922], [7.146, 3.866, 5.77], [3.144, 4.259, 10.148], [2.948, 8.666, 9.862], [8.46, 9.978, 9.655], [2.923, 8.153, 11.388], [5.812, 2.971, 5.54], [0.707, 0.32, 21.196], [0.75, 6.693, 24.846], [7.753, 6.692, 24.838], [4.252, 0.074, 23.368], [6.002, 2.738, 24.469], [7.752, 0.075, 23.37], [6.002, 4.209, 23.076], [9.504, 6.737, 22.883], [9.501, 2.738, 24.475], [2.454, 0.308, 19.329], [6.031, 7.061, 20.778], [7.858, 2.84, 20.83], [0.744, 9.57, 19.517], [6.003, 6.736, 22.883], [9.503, 4.209, 23.084], [0.876, 4.305, 19.606], [2.301, 8.435, 16.174], [6.055, 8.632, 19.289], [7.785, 9.599, 19.631], [7.753, 5.323, 23.365], [7.748, 3.886, 24.896], [8.222, 1.611, 16.934], [0.752, 5.325, 23.371], [4.25, 4.357, 19.684], [9.531, 0.455, 19.166], [4.168, 4.46, 17.447], [10.167, 1.464, 17.396], [2.587, 1.695, 20.774], [4.556, 9.818, 17.021], [0.798, 2.893, 21.062], [2.499, 1.489, 22.886], [2.501, 9.462, 23.085], [9.53, 1.838, 20.764], [2.58, 3.183, 19.237], [6.2, 6.74, 12.727], [0.75, 0.076, 23.371], [6.004, 1.486, 22.885], [5.852, 5.824, 17.124], [2.498, 6.74, 22.887], [6.588, 0.787, 18.958], [4.252, 5.324, 23.367], [4.255, 5.632, 21.277], [4.254, 6.69, 24.841], [3.913, 7.226, 14.256], [9.501, 9.46, 23.079], [4.253, 3.883, 24.894], [2.392, 8.274, 18.98], [6.003, 9.458, 23.079], [6.133, 1.831, 20.778], [7.75, 8.212, 21.116], [7.732, 5.752, 21.21], [0.751, 1.443, 24.846], [1.457, 4.882, 17.228], [9.376, 6.935, 20.794], [2.502, 2.737, 24.471], [7.776, 0.334, 21.235], [7.75, 9.134, 24.896], [0.749, 9.135, 24.897], [4.178, 8.14, 20.921], [9.445, 4.842, 16.297], [2.485, 7.065, 20.833], [2.501, 7.988, 24.472], [4.253, 9.132, 24.895], [0.752, 3.886, 24.899], [0.693, 5.575, 21.214], [7.752, 1.443, 24.845], [5.659, 5.87, 19.13], [4.251, 1.441, 24.84], [2.502, 4.21, 23.082], [9.501, 1.489, 22.889], [6.002, 7.986, 24.469], [9.501, 7.987, 24.469], [4.292, 2.9, 21.124], [2.528, 5.725, 19.312], [4.186, 9.565, 19.484], [5.318, 9.534, 14.303], [0.532, 10.048, 17.346], [10.117, 2.903, 18.81], [6.947, 4.045, 17.205], [4.995, 5.98, 13.622], [0.123, 0.993, 15.326], [9.736, 5.646, 19.067], [4.058, 8.954, 15.635], [5.69, 3.011, 19.119], [2.866, 3.796, 15.068], [1.701, 2.115, 16.978], [1.592, 4.628, 12.294], [2.622, 3.618, 16.724], [0.175, 8.894, 14.54], [2.801, 10.232, 14.807], [1.052, 9.967, 15.478], [0.74, 8.116, 20.96], [4.392, 7.255, 16.76], [6.621, 2.302, 17.556], [7.657, 6.838, 17.117], [5.77, 5.343, 15.088], [2.364, 6.906, 17.48], [9.402, 8.382, 19.214], [0.229, 7.204, 16.943], [4.387, 0.37, 21.083], [9.357, 6.179, 17.313]]}, "structure_after_r2SCAN": {"cell_angstrom": [10.5, 10.5, 30.0], "elements": "Si Si Si Si O Si O O O O O O O O Si O Si O O O O Si Si O Si O Si Si O Si O Si O O Si O O Si Si O Si O O O Si O Si O O O O O O O O Si O O O Si O O O O O O Si O O O Si O O O O Hf Hf Hf O O Hf O Hf O Hf O O Hf O O Hf Hf O O Hf Hf O O Hf Hf O O O O Hf O O Hf O Hf O O Hf O O O O O O O Hf O O O O Hf Hf O O O O O Hf Hf O O O O O O O O Hf Hf O O Sc O O O O Mo O O Mo O O O O Mo O O Mo O O Mo O O Sc O O O Mo", "tags": "10110101010010101001100110010000001010010001110011011111001011010101111012222222211112211112212111111122111221212121221211121121221112221212222211111111111111111111111111111", "positions_angstrom": [[4.256, 9.244, 9.085], [0.029, 0.477, 6.092], [4.354, 1.17, 10.798], [1.437, 1.046, 9.765], [0.359, 4.674, 5.453], [9.377, 2.497, 10.88], [9.82, 3.483, 7.475], [8.686, 1.192, 11.576], [0.684, 6.24, 7.663], [6.883, 9.716, 11.892], [0.181, 1.954, 5.441], [3.672, 9.9, 7.744], [10.293, 7.576, 9.884], [10.15, 7.222, 5.464], [4.524, 3.871, 9.385], [7.643, 7.976, 5.542], [10.305, 6.184, 9.02], [6.54, 6.491, 7.34], [8.519, 3.264, 5.172], [4.961, 10.475, 9.865], [4.212, 8.866, 12.103], [5.299, 6.483, 8.352], [2.772, 0.63, 7.143], [4.296, 4.56, 12.522], [8.332, 10.114, 11.269], [7.267, 3.893, 7.394], [9.726, 9.904, 8.613], [3.032, 4.978, 11.568], [4.418, 3.445, 7.844], [9.18, 8.419, 5.969], [9.658, 9.838, 5.293], [4.358, 3.107, 6.273], [4.987, 6.878, 5.261], [2.139, 1.494, 8.371], [0.166, 4.962, 11.672], [1.559, 10.446, 6.301], [5.878, 1.752, 16.414], [0.732, 6.16, 6.033], [6.57, 6.749, 5.752], [5.272, 7.992, 8.96], [3.713, 6.039, 5.924], [9.44, 8.628, 7.588], [3.912, 6.239, 7.528], [4.984, 2.564, 10.246], [5.422, 9.84, 12.609], [3.244, 6.566, 11.395], [8.556, 4.02, 8.349], [9.779, 0.637, 7.537], [4.9, 0.857, 12.3], [10.147, 6.419, 12.203], [2.232, 6.563, 5.531], [0.341, 2.088, 10.307], [5.439, 5.243, 9.417], [9.402, 9.052, 11.898], [8.445, 3.098, 9.681], [10.441, 7.878, 11.505], [7.074, 5.351, 5.101], [8.817, 5.601, 8.672], [9.643, 3.727, 11.93], [9.993, 3.36, 5.864], [0.428, 5.105, 10.066], [2.712, 1.031, 10.795], [3.708, 4.437, 5.576], [0.612, 10.144, 9.481], [3.584, 1.677, 6.184], [1.443, 8.374, 11.908], [7.146, 3.866, 5.77], [3.128, 4.27, 10.118], [2.961, 8.676, 9.859], [8.468, 9.976, 9.642], [2.953, 8.148, 11.378], [5.812, 2.971, 5.54], [1.3, 0.28, 21.08], [1.359, 6.663, 24.73], [8.362, 6.662, 24.723], [4.862, 0.044, 23.253], [6.611, 2.708, 24.353], [8.361, 0.046, 23.254], [6.611, 4.179, 22.96], [10.113, 6.707, 22.768], [10.11, 2.708, 24.36], [3.043, 0.226, 19.224], [6.624, 6.992, 20.641], [8.457, 2.788, 20.72], [1.329, 9.506, 19.424], [6.612, 6.706, 22.767], [10.112, 4.179, 22.969], [1.464, 4.228, 19.498], [2.742, 8.339, 16.121], [6.656, 8.55, 19.153], [8.375, 9.529, 19.525], [8.362, 5.293, 23.25], [8.357, 3.856, 24.78], [8.738, 1.508, 16.836], [1.362, 5.295, 23.256], [4.846, 4.298, 19.565], [10.097, 0.391, 19.066], [4.723, 4.367, 17.333], [10.695, 1.391, 17.296], [3.19, 1.63, 20.656], [4.956, 9.733, 16.945], [1.404, 2.848, 20.959], [3.108, 1.459, 22.77], [3.11, 9.432, 22.969], [10.122, 1.782, 20.661], [3.179, 3.095, 19.106], [6.353, 6.626, 12.465], [1.359, 0.046, 23.256], [6.613, 1.456, 22.77], [6.41, 5.701, 16.951], [3.107, 6.71, 22.772], [7.129, 0.707, 18.852], [4.861, 5.294, 23.252], [4.878, 5.585, 21.15], [4.863, 6.66, 24.726], [4.233, 7.121, 14.179], [10.11, 9.43, 22.964], [4.862, 3.853, 24.778], [2.944, 8.182, 18.866], [6.612, 9.428, 22.963], [6.732, 1.781, 20.672], [8.34, 8.159, 21.003], [8.326, 5.703, 21.081], [1.36, 1.413, 24.731], [1.997, 4.743, 17.199], [9.97, 6.877, 20.684], [3.111, 2.708, 24.356], [8.373, 0.286, 21.117], [8.36, 9.104, 24.781], [1.358, 9.106, 24.781], [4.768, 8.088, 20.786], [10.012, 4.616, 16.219], [3.074, 7.011, 20.719], [3.11, 7.958, 24.357], [4.862, 9.103, 24.78], [1.361, 3.856, 24.783], [1.293, 5.539, 21.085], [8.361, 1.413, 24.73], [6.238, 5.804, 18.96], [4.86, 1.411, 24.725], [3.111, 4.18, 22.967], [10.11, 1.459, 22.774], [6.611, 7.956, 24.353], [10.11, 7.957, 24.354], [4.884, 2.854, 21.006], [3.126, 5.645, 19.213], [4.783, 9.503, 19.357], [5.604, 9.463, 14.215], [1.053, 9.974, 17.252], [10.705, 2.821, 18.704], [7.445, 3.932, 16.999], [5.254, 5.864, 13.488], [0.538, 0.889, 15.233], [10.277, 5.536, 18.965], [4.457, 8.824, 15.586], [6.313, 2.97, 19.008], [3.378, 3.758, 15.007], [2.244, 1.99, 16.853], [1.632, 4.634, 12.295], [3.17, 3.5, 16.657], [0.556, 8.758, 14.527], [3.181, 10.096, 14.67], [1.471, 9.872, 15.383], [1.337, 8.08, 20.873], [4.897, 7.165, 16.636], [7.144, 2.193, 17.438], [8.232, 6.677, 16.932], [6.185, 5.289, 14.896], [2.881, 6.787, 17.403], [9.998, 8.308, 19.109], [0.763, 7.022, 16.813], [4.986, 0.321, 20.96], [9.908, 5.986, 17.193]]}, "run_times": ["melt and quench of 2 cells with the learned potential PET-MAD, 64 runs (173 atoms): 3,276 to 6,754 s each on 4 vCPUs (AMD EPYC).", "r²SCAN relaxation, 128 runs (173 atoms): 110 to 1,056 s each on 16 vCPUs (AMD EPYC, Intel Xeon).", "HSE06 single point, 4 runs (173 atoms): 512 to 878 s each on 16 vCPUs (AMD EPYC, Intel Xeon)."]}